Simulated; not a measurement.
{"formula": "Mo3Al4Ge2", "space_group": "C2", "property": "Bader charges", "method": {"name": "r²SCAN, with Bader's analysis of the density", "program": "our DFT code", "known_error": "In our tests on over 100 crystals, our DFT code's and VASP's mean charges of an element differed by 0.01 e in the median, and by about 0.3 e at most, in perchlorates, where our DFT code's match a calculation with all the electrons."}, "notes": ["Sites are numbered by element in the order of the structure's list, and are given only where an element's atoms differ by 0.05 e or more.", "A Bader charge is not an oxidation state: in a salt it's usually smaller, and in an alloy it also counts how the atoms share the space.", "Our own script averages the atoms' charges, and gives any maximum of the density on a bond between two like atoms of a non-metal or metalloid to those atoms.", "Electrons between the atoms, as in an electride, count as an atom's unless the density has a maximum there."], "values": {"mean_charges_e": {"Mo": -1.02, "Al": 1.23, "Ge": -0.94}, "charges_of_unlike_sites_e": {"Mo1": -1.33, "Mo2": -0.86, "Al1": 1.1, "Al2": 1.22, "Al3": 1.3}, "mean_basin_volumes_Å3": {"Mo": 21.1, "Al": 8.9, "Ge": 18.2}}, "structure": {"cell": {"a": 4.83, "b": 8.362, "c": 6.693, "beta": 89.88}, "sites": [["Mo", "2a", 0, 0, 0], ["Mo", "4c", 0.2328, 0.2329, 0.3406], ["Al", "2a", 0, 0.3339, 0], ["Al", "2a", 0, 0.6689, 0], ["Al", "4c", 0.239, 0.9027, 0.3319], ["Ge", "4c", 0.2358, 0.5664, 0.3287]], "relaxed_in": "r²SCAN", "starting_structure": "a calculated one, made by putting other elements into a structure from the Materials Project or the Crystallography Open Database and relaxing it with the learned potential PET-OMat"}, "ground_state": {"method": "r²SCAN", "program": "our DFT code", "energy_above_hull_meV_per_atom": 45, "magnetic_order": "none"}, "run_times": {"this_property": ["Our DFT code, r²SCAN single point with Bader charges (9 atoms, 600 k-points): 27 s on 16 vCPUs (AMD EPYC)."]}}